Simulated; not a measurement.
{"formula": "Cs2RbTlCl4", "space_group": "P2/m", "property": "orbital make-up of the electronic states", "method": {"name": "r²SCAN+rVV10, with Löwdin's projections of the states", "program": "our DFT code", "known_error": "In our tests on 61 crystals, our DFT code and VASP agreed within 0.05 eV on a centre and 1 point on a share nine times in ten, but another choice of orbitals often changes a share by 10 to 60% of itself, and typically moves a centre by 0.1 eV, or by 0.3 for an early metal's d and 0.7 for a metal's p."}, "notes": ["Our DFT code projects the states on free atoms' orbitals, made orthogonal by Löwdin's method, and our own script averages over energy, so counts and shares are approximate.", "A shell's centre is the mean energy of the middle 80% of its filled states, over all its element's atoms, and its marks are the means around their 10% and 90% points. Its count includes its share of the bonds, so a formally empty shell has one too.", "Energies are from the valence-band top, and states are counted down to −17 eV. A shell may have gaps between its marks, so its centre is a mean and needn't be a level. Weight in a distant band can pull a mark far out, and the centre too.", "The shares of the highest filled and the lowest empty state are means over any states that are degenerate with them. Those within 0.3 eV can differ, since a flatter band nearby can outweigh that state.", "The rest of the states lies in shells that aren't named, such as most elements' outer s, or in no orbital, as between the atoms. Most metals' empty p shells aren't projected on, so their neighbours' counts and shares take in part of that weight.", "The empty d shell of Cs isn't projected on, so the other atoms' shares take in part of that weight.", "These states are calculated without spin–orbit coupling, which would split Cs 5p, Rb 4p and Tl 6p.", "The remaining notes are on the crystal's structure and ground state.", "Without spin–orbit coupling, the gap in r²SCAN+rVV10 of a halide of Tl or Pb is typically about 10% too narrow.", "With spin–orbit coupling a gap in r²SCAN+rVV10 is usually too narrow, so it needn't be nearer the real one than the gap without."], "structure": {"cell": {"a": 8.163, "b": 4.72, "c": 8.198, "beta": 109.39}, "sites": [["Cs", "1a", 0, 0, 0], ["Cs", "1e", 0.5, 0.5, 0], ["Rb", "1f", 0, 0.5, 0.5], ["Tl", "1g", 0.5, 0, 0.5], ["Cl", "2m", 0.2462, 0, 0.7309], ["Cl", "2n", 0.2588, 0.5, 0.2702]], "relaxed_in": "r²SCAN+rVV10", "starting_structure": "a calculated one from the Alexandria database"}, "values": {"filled_shells": {"Cs 5p": {"electrons_per_atom": 6.0, "centre_eV": -6.73, "lower_mark_eV": -6.9, "upper_mark_eV": -6.5}, "Rb 4p": {"electrons_per_atom": 6.0, "centre_eV": -9.01, "lower_mark_eV": -9.1, "upper_mark_eV": -9.0}, "Tl 6s": {"electrons_per_atom": 1.9, "centre_eV": -2.96, "lower_mark_eV": -3.8, "upper_mark_eV": -0.1}, "Tl 6p": {"electrons_per_atom": 0.7, "centre_eV": null, "lower_mark_eV": null, "upper_mark_eV": -1.4}, "Cl 3p": {"electrons_per_atom": 5.7, "centre_eV": -1.25, "lower_mark_eV": -1.9, "upper_mark_eV": -0.8}}, "shares_within_0.3_eV_of_the_valence_band_top_percent": {"Cl 3p": 69, "Tl 6s": 27, "the rest": 3}, "shares_within_0.3_eV_of_the_conduction_band_bottom_percent": {"Tl 6p": 65, "Cl 3p": 4, "the rest": 30}, "shares_of_the_highest_filled_state_percent": {"Cl 3p": 70, "Tl 6s": 28, "the rest": 2}, "shares_of_the_lowest_empty_state_percent": {"Tl 6p": 62, "Cl 3p": 4, "the rest": 34}}, "ground_state": {"method": "r²SCAN+rVV10", "program": "our DFT code", "energy_above_hull_meV_per_atom": 36, "magnetic_order": "none"}, "notes_on_the_results": {"notes": ["Part of Tl 6p lies far down, among the s bands, which pull its lower mark down to −13.5 eV, and can pull its centre too, which comes out at −3.68 eV, so neither is given as a value.", "The highest energy at which Cs 5p holds most of the states is −6.52 eV, and the next band begins 2.60 eV above that. The highest energy at which Rb 4p holds most of the states is −8.92 eV, and the next band begins 1.90 eV above that."]}, "run_times": {"this_property": ["Our DFT code, r²SCAN+rVV10 single point with density of states (8 atoms, 96 k-points, 672-point k-mesh for the density of states): 39 s on 16 vCPUs (Intel Xeon)."]}}